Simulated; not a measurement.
{"formula": "Zr2Cu2Si3", "space_group": "Cmcm", "property": "relaxed structure and formation energy", "method": {"name": "r²SCAN", "program": "dft", "known_error": "On alloys and other crystals with few anions or none in our tests, it missed measured formation enthalpies by 0.05 eV per atom and volumes by 1.5% on average. Its competing phases and elements may have used any of our builds. Put on one zero, their energies agreed within 0.13 meV per atom in nine of ten, but about one magnetic run in fifty ended in another state."}, "notes": ["A learned potential took the relaxation's first steps, and DFT finished it. No distortion of lower symmetry was looked for, except any that an order of spins or orbitals brings, so the crystal may be unstable against one.", "The hull is built from a list of measured and predicted phases of these elements, in the same method. Most of those were relaxed by a learned potential and then loosely by DFT, which in a few left the potential's cell as it was.", "In our tests the cohesive energies of 22 transition metals missed by 0.4 eV per atom on average, and a compound carries its elements' errors in proportion.", "The states at the Fermi level are averaged over about 0.1 eV.", "A label such as Zr1 counts that element's sites, in the structure's order.", "The formation energy is relative to ω-Zr (lower in r²SCAN than its usual form), fcc Cu and diamond Si.", "Our list of phases has no other structure of this formula, so none was compared."], "values": {"formation_energy_eV_per_atom": -0.591, "energy_above_hull_meV_per_atom": 46, "cohesive_energy_eV_per_atom": 5.33, "band_gap_eV": 0.0, "states_at_fermi_level_per_eV_per_atom": 0.3, "unenhanced_sommerfeld_coefficient_mJ_per_K2_per_mol_of_atoms": 0.71, "density_g_per_cm3": 6.14, "volume_Å3_per_atom": 15.2, "magnetic_order": "none", "dimensions_of_bonding": 3, "is_polar": false, "nearest_neighbours_Å": {"Si–Si": 2.3, "Cu–Si": 2.31, "Zr–Si": 2.73}, "neighbours": {"Zr1": "9 Si (4 at 2.84, 1 at 2.92 and 4 at 2.96 Å), 4 Cu at 3.29 Å and 5 Zr (1 at 3.43, 2 at 3.68 and 2 at 3.70 Å)", "Zr2": "6 Si (4 at 2.73 and 2 at 2.86 Å), 6 Cu (4 at 2.87 and 2 at 2.95 Å) and 3 Zr (1 at 3.43 and 2 at 3.70 Å) [2 more Si at 3.47 Å]", "Cu": "4 Si (1 at 2.31, 2 at 2.36 and 1 at 2.51 Å), 3 Cu (1 at 2.47 and 2 at 2.92 Å) and 5 Zr (2 at 2.87, 1 at 2.95 and 2 at 3.29 Å)", "Si1": "6 Cu (4 at 2.36 and 2 at 2.51 Å) and 3 Zr (2 at 2.86 and 1 at 2.92 Å)", "Si2": "2 Si at 2.30 and 2.38 Å, 1 Cu at 2.31 Å and 6 Zr (2 at 2.73, 2 at 2.84 and 2 at 2.96 Å)"}, "lowest_mixture_of_other_formulas": [{"formula": "ZrCu2Si2", "space_group": "I4/mmm", "share_of_atoms": 0.714, "formation_energy_eV_per_atom": -0.5, "structure_is_from": "Alexandria"}, {"formula": "ZrSi", "space_group": "Cmcm", "share_of_atoms": 0.286, "formation_energy_eV_per_atom": -0.98, "structure_is_from": "the Materials Project"}], "energy_above_that_mixture_meV_per_atom": 46}, "structure": {"cell": {"a": 3.854, "b": 16.925, "c": 6.527}, "sites": [["Zr", "4c", 0, 0.0501, 0.25], ["Zr", "4c", 0, 0.8475, 0.25], ["Cu", "8f", 0, 0.3106, 0.5607], ["Si", "4c", 0, 0.2229, 0.25], ["Si", "8f", 0, 0.4375, 0.068]], "relaxed_in": "r²SCAN", "before_relaxation": {"source": "a calculated one from the Alexandria database", "space_group": "Cmcm", "cell": {"a": 3.874, "b": 17.026, "c": 6.573}, "sites": [["Zr", "4c", 0, 0.0506, 0.25], ["Zr", "4c", 0, 0.8484, 0.25], ["Cu", "8f", 0, 0.3106, 0.5603], ["Si", "4c", 0, 0.2235, 0.25], ["Si", "8f", 0, 0.4377, 0.0678]]}}, "notes_on_the_results": {"notes": ["The relaxed crystal is itself among the listed phases, one from Alexandria.", "No lower state came from starting with parallel spins."]}, "run_times": {"relaxation_and_ground_state": ["The learned potential PET-MAD, first guess at the structure, which DFT may not use (14 atoms): 17 s on 4 vCPUs (Intel Xeon).", "r²SCAN single point, 4 runs (14 atoms): from 11 s (162 k-points, light settings) to 21 s (162 k-points, spin-polarised, light settings) on 4 vCPUs (AMD EPYC), summing to 67 s.", "r²SCAN single point (14 atoms, 450 k-points): 9 s on 16 vCPUs (AMD EPYC).", "r²SCAN relaxation (14 atoms, 200 k-points, 5 steps): 10 s on 16 vCPUs (AMD EPYC).", "r²SCAN single point with band energies (14 atoms, 240 k-points, bands at 186 k-points): 13 s on 16 vCPUs (AMD EPYC).", "Together these used 14 vCPU-minutes."]}}